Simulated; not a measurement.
{"formula": "MgGaAs", "space_group": "C2", "property": "refractive index and optical absorption", "method": {"name": "r²SCAN by independent particles, moved to HSE06's gap, without excitons, local fields, phonons or spin–orbit coupling", "program": "dft", "known_error": "In our tests on 54 crystals with direct gaps over 1.2 eV, it missed the refractive index measured below the gap by 3% on average, while Abbe numbers were about a quarter too high, and absorption near the edge was often only half the measured."}, "notes": ["Coordinates of k are in the reciprocal axes of the conventional cell."], "caution": "Some of these results are doubtful; see the notes after them.", "structure": {"cell": {"a": 7.859, "b": 4.545, "c": 7.936, "beta": 108.54}, "sites": [["Mg", "4c", 0.2322, 0, 0.1499], ["Ga", "4c", 0.1925, 0.0612, 0.5131], ["As", "4c", 0.0868, 0.998, 0.785]], "relaxed_in": "r²SCAN", "starting_structure": "a calculated one from the Alexandria database"}, "values": {"refractive_index_at_long_wavelengths": 3.91, "electronic_permittivity": 15.5, "refractive_index_at_589_nm": 3.93, "refractive_index_at_589_nm_by_polarisation": {"along b": 2.68, "at 7° from a": 3.94, "nearly perpendicular to the ab plane": 5.18}, "birefringence_at_long_wavelengths": 0.933, "birefringence_at_589_nm": 2.501, "abbe_number": null, "onset_of_direct_absorption_at_1_per_μm_eV": 0.71, "onset_above_band_gap_eV": 0.2, "onset_of_direct_absorption_at_10_per_μm_eV": 1.23, "direct_absorption_at_589_nm_per_μm": 16, "efficiency_of_an_ideal_solar_cell_0.5_μm_thick_by_direct_absorption_percent": 13.6}, "ground_state": {"method": "r²SCAN", "program": "dft", "energy_above_hull_meV_per_atom": 117, "magnetic_order": "none"}, "notes_on_the_results": {"notes": ["Every transition is moved up by 0.23 eV, which makes the least direct gap 0.65 eV, as in HSE06. The band gap in HSE06 is 0.52 eV, and without phonons nothing is absorbed between the two.", "The transition across r²SCAN's least direct gap, at a point near k = (0.5, 0, −0.18), is allowed: its Kane energy 2|p|²/m is 1.98 eV, as a mean over polarisations.", "Some polarisation reaches 1 per μm at 0.65 eV, and at 1.11 eV all of them do, a spread of 0.46 eV. The first polarisation lies along b and the last at 43° from a, 90° apart.", "Up to 8 eV, the mean ε₂, smoothed by 0.1 eV, has peaks of 12 at 1.3 eV and 20 at 3.1 eV.", "Light of 589 nm lies above the direct gap, so the index there is the real part of a complex one, which we haven't tested and which can change fast with the wavelength. The mean index rises by 0.6087 from 656 to 486 nm, for an Abbe number of 4.8, which doesn't count, since the crystal absorbs at or near those wavelengths.", "The mean indices, the absorption, its onsets and the efficiency are from n and k averaged over the three principal polarisations, whose permittivities are the eigenvalues of the complex tensor. The electronic permittivity is the mean of those eigenvalues in the static limit, and so needn't be the mean index squared. At 589 nm the three polarisations have indices of 2.68, 3.94 and 5.17, and coefficients 4πk/λ of 30, 11 and 5.7 per μm. The onsets that are given for single polarisations are for linear ones, which needn't be these. Where the polarisations differ much, a real film or powder can be far from their mean, depending on its grains' size and orientation.", "Sunlight (AM1.5G) offers 66.3 mA/cm² above the band gap of 0.52 eV, of which a film 500 nm thick on a mirror, with no reflection at its front, absorbs 58.0 by direct transitions. With only the radiative loss of a perfect absorber with that gap, a film's efficiency would be 13.6%.", "The onsets share the error of HSE06's gap. In our tests on 27 semiconductors to which it gave under 1 eV, HSE06 missed the measured gap by 0.2 eV on average.", "The remaining notes are on the crystal's structure and ground state.", "In r²SCAN, a gap as narrow as this crystal's is often half the real one, or less."]}, "run_times": {"this_property": ["HSE06 single point with band energies (6 atoms, 108 k-points, bands at 6 k-points): 16 s on 16 vCPUs (AMD EPYC).", "r²SCAN single point with independent-particle optics (6 atoms, 256 k-points, 64 bands, k·p interpolation between the k-points): 46 s on 4 vCPUs (AMD EPYC).", "r²SCAN single point with independent-particle optics (6 atoms, 256 k-points, 1 k-point for the optics, 9 empty bands): 20 s on 4 vCPUs (AMD EPYC).", "Together these used 8.7 vCPU-minutes."]}}